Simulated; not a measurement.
{"formula": "Cr4GeTe8", "space_group": "F-43m", "property": "phonon spectrum", "method": {"name": "harmonic phonons by finite displacements in r²SCAN+rVV10", "program": "The DFT code for the forces and phonopy 4.13 for the interpolation, with our own scripts for the force constants and sums", "known_error": "In our tests on crystals that r²SCAN makes magnetic metals, the highest optical frequency at Γ, without any longitudinal shift, was typically 4% from the measured one and at worst 19% (12 crystals), but it gave a stable ferromagnet (hcp Co) a large imaginary mode in two programs."}, "notes": ["The force constants are from frozen waves at 5 distinct wavevectors, on a superlattice that is at least 15 Å across.", "Its magnetic state has less symmetry than its space group, as has any distortion that comes with it, which can split modes, and where it makes two kinds of one named point, the softer is listed.", "The electrons are smeared by 0.15 eV, which weakens any anomaly that comes from the Fermi surface.", "The sums over the modes are given whether or not the crystal survives to each temperature, and leave out anharmonicity, thermal expansion, the electrons' part and the spins' part.", "The k-points can move a metal's low modes far: in our tests a denser mesh raised one by half in one metal, and made a large imaginary one real in another.", "An instability that the Fermi surface causes between the calculated wavevectors could be missed, as could a weak one to a uniform strain.", "The Debye temperature is that of a Debye spectrum with the same mean frequency, and can lie far from the usual one, which rests on the sound waves.", "The dispersion's lines are in the reciprocal axes of the conventional cell, and run from Γ up to the wave that doubles the primitive cell. A point with * is interpolated, which is least sure for the lowest branches, and can make a real mode imaginary. The moments make some equivalent directions unlike. Each line is only one of those, and its indices don't say which.", "The values leave out spin–orbit coupling.", "The remaining notes are on the crystal's structure and ground state.", "r²SCAN+rVV10 can give a metal moments that are too large, or that the real one lacks, and can choose the wrong order."], "structure": {"cell": {"a": 11.289}, "sites": [["Cr", "16e", 0.3823, 0.3823, 0.3823], ["Ge", "4a", 0, 0, 0], ["Te", "16e", 0.1371, 0.1371, 0.1371], ["Te", "16e", 0.6199, 0.6199, 0.6199]], "relaxed_in": "r²SCAN+rVV10", "starting_structure": "a calculated one, made by putting other elements into a structure from the Materials Project or the Crystallography Open Database and relaxing it with the learned potential PET-OMat"}, "values": {"has_imaginary_modes": false, "highest_frequency_cm-1": 248, "optical_frequencies_at_gamma_cm-1": [65, 65, 65, 68, 68, 68, 91, 91, 91, 100, 100, 103, 103, 103, 109, 109, 114, 125, 125, 125, 150, 191, 191, 191, 204, 204, 211, 211, 211, 227, 227, 227, 239, 240, 240, 247], "frequencies_at_zone_boundary_cm-1": {"L": [34, 34, 50, 50, 62, 65, 69, 69, 80, 86, 86, 90, 104, 104, 106, 106, 106, 107, 113, 114, 121, 121, 121, 126, 190, 190, 191, 207, 207, 209, 212, 213, 221, 221, 227, 229, 229, 236, 248], "X": [45, 45, 47, 47, 61, 72, 72, 72, 79, 88, 90, 91, 91, 93, 101, 106, 108, 114, 114, 116, 119, 120, 120, 125, 188, 189, 194, 207, 207, 211, 212, 213, 220, 223, 223, 229, 229, 230, 246]}, "dispersion_cm-1": {"(ζ, 0, 0)": {"ζ = 0": [0, 0, 0, 65, 65, 65, 68, 68, 68, 91, 91, 91, 100, 100, 103, 103, 103, 109, 109, 114, 125, 125, 125, 150, 191, 191, 191, 204, 204, 211, 211, 211, 227, 227, 227, 239, 240, 240, 247], "ζ = 1/2*": [24, 25, 43, 61, 61, 68, 69, 70, 73, 78, 92, 92, 95, 104, 106, 107, 108, 108, 109, 116, 122, 122, 123, 137, 189, 190, 192, 205, 206, 210, 212, 212, 225, 225, 225, 234, 235, 235, 247], "ζ = 1": [45, 45, 47, 47, 61, 72, 72, 72, 79, 88, 90, 91, 91, 93, 101, 106, 108, 114, 114, 116, 119, 120, 120, 125, 188, 189, 194, 207, 207, 211, 212, 213, 220, 223, 223, 229, 229, 230, 246]}, "(ζ, ζ, 0)": {"ζ = 0": [0, 0, 0, 65, 65, 65, 68, 68, 68, 91, 91, 91, 100, 100, 103, 103, 103, 109, 109, 114, 125, 125, 125, 150, 191, 191, 191, 204, 204, 211, 211, 211, 227, 227, 227, 239, 240, 240, 247], "ζ = 1/2*": [33, 36, 52, 55, 65, 65, 65, 68, 78, 81, 82, 96, 100, 103, 106, 107, 109, 110, 111, 114, 120, 121, 122, 129, 189, 190, 192, 206, 207, 208, 212, 213, 221, 224, 226, 229, 231, 234, 247], "ζ = 1": [45, 45, 47, 47, 61, 72, 72, 72, 79, 88, 90, 91, 91, 93, 101, 106, 108, 114, 114, 116, 119, 120, 120, 125, 188, 189, 194, 207, 207, 211, 212, 213, 220, 223, 223, 229, 229, 230, 246]}, "(ζ, ζ, ζ)": {"ζ = 0": [0, 0, 0, 65, 65, 65, 68, 68, 68, 91, 91, 91, 100, 100, 103, 103, 103, 109, 109, 114, 125, 125, 125, 150, 191, 191, 191, 204, 204, 211, 211, 211, 227, 227, 227, 239, 240, 240, 247], "ζ = 1/4*": [20, 20, 40, 61, 61, 65, 69, 69, 72, 86, 86, 91, 102, 102, 105, 106, 106, 111, 111, 112, 122, 123, 123, 139, 190, 190, 191, 205, 205, 210, 211, 212, 225, 225, 227, 235, 235, 238, 248], "ζ = 1/2": [34, 34, 50, 50, 62, 65, 69, 69, 80, 86, 86, 90, 104, 104, 106, 106, 106, 107, 113, 114, 121, 121, 121, 126, 190, 190, 191, 207, 207, 209, 212, 213, 221, 221, 227, 229, 229, 236, 248]}}, "density_of_states": {"bin_width_cm-1": 20, "percent_of_modes": [0, 3, 7, 12, 9, 21, 8, 0, 0, 8, 13, 15, 3]}, "mean_frequency_cm-1": 137, "mean_frequency_by_element_cm-1": {"Cr": 197, "Ge": 158, "Te": 105}, "debye_temperature_of_the_mean_frequency_K": 263, "widest_gap_cm-1": 38, "branch_groups": [{"branches": 24, "range_cm-1": [0, 150], "kinetic_energy_percent": {"Te": 88}}, {"branches": 3, "range_cm-1": [188, 194], "kinetic_energy_percent": {"Ge": 67, "Te": 30}}, {"branches": 11, "range_cm-1": [204, 240], "kinetic_energy_percent": {"Cr": 83, "Te": 16}}, {"branches": 1, "range_cm-1": [246, 248], "kinetic_energy_percent": {"Cr": 88, "Te": 11}}], "zero_point_energy_meV_per_atom": 25.5, "vibrational_free_energy_meV_per_atom": {"50 K": 25, "100 K": 19, "200 K": -5, "298 K": -41, "600 K": -193, "1000 K": -455}, "vibrational_entropy_J_per_K_mol_atoms": {"50 K": 5.9, "100 K": 15.6, "200 K": 29.9, "298 K": 39.2, "600 K": 56.3, "1000 K": 68.9}, "isochoric_heat_capacity_J_per_K_mol_atoms": {"50 K": 10.0, "100 K": 17.9, "200 K": 22.7, "298 K": 23.9, "600 K": 24.7, "1000 K": 24.8}, "isochoric_specific_heat_at_298_K_J_per_g_K": 0.238, "mean_on_site_force_constant_N_per_m": {"Cr": 129, "Ge": 120, "Te": 99}, "rms_displacement_along_one_axis_at_298_K_Å": {"Cr": 0.107, "Ge": 0.103, "Te": 0.107}, "rms_displacement_along_one_axis_at_0_K_Å": {"Cr": 0.046, "Ge": 0.043, "Te": 0.04}}, "ground_state": {"method": "r²SCAN+rVV10", "program": "dft", "energy_above_hull_meV_per_atom": 39, "magnetic_order": "ferromagnetic"}, "notes_on_the_results": {"notes": ["The zone's boundary is listed only where a wave doubles the cell. The softest mode there has 80% of its kinetic energy on Te and 16% on Cr, and moves the atoms mostly across the wavevector. Te moves furthest.", "The forces are those of its calculated ferromagnetic order at 0 K.", "The remaining notes are on the crystal's structure and ground state.", "The crystal's relaxation began in space group Imm2 with 13 atoms in the primitive cell, and ended within 0.03 Å of the higher symmetry of space group F-43m.", "Spin–orbit coupling takes the ground state's density of states at the Fermi level from 0.27 to 0.20 per eV per atom."]}, "run_times": {"this_property": ["r²SCAN+rVV10 single point, 106 runs (spin-polarised): from 14 s (13 atoms, 128 k-points) to 4.1 min (26 atoms, 64 k-points) on 16 vCPUs, summing to 2.8 h.", "phonopy, phonon spectrum and thermal properties from given force constants (13 atoms): 2 s on 4 vCPUs (AMD EPYC).", "phonopy, phonon density of states from given force constants (13 atoms): 2 s on 4 vCPUs (AMD EPYC).", "phonopy, phonon dispersion from given force constants (13 atoms): 2 s on 4 vCPUs (AMD EPYC).", "Together these used 46 vCPU-hours."]}}